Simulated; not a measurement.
{"formula": "Bi2Ga4O9", "space_group": "Pbam", "property": "relaxed structure and ground state", "method": {"name": "rev-vdW-DF2", "program": "VASP 6.6.1", "in_general": "The crystal is relaxed with density functional theory in VASP, a plane-wave PAW code, using rev-vdW-DF2, a nonlocal van der Waals functional, with spin. DFT starts from a learned potential's guess (PET-MAD or PET-OMat) where that lies near the starting structure, and from the starting structure too where the guess goes far. A few collinear magnetic orders are tried wherever a moment survives, and the relaxation keeps the starting symmetry unless such an order lowers it. All this is at 0 K, for perfectly ordered crystals, without zero-point energy, spin–orbit coupling or a Hubbard U. VASP gives the energies, forces and stresses, and our own optimiser moves the atoms and the cell, with the stress corrected for the finite cutoff.", "caveats": ["Spin–orbit coupling, which is left out, may narrow this gap. In our tests on 266 insulators with bismuth, pooled over methods from PBE and r²SCAN to hybrids and G₀W₀, it took 0.45 eV off the gap in the median, and up to 1.7."]}, "values": {"volume_Å3_per_atom": 13.28, "density_g_per_cm3": 7.01, "formation_energy_eV_per_atom": -1.757, "band_gap_eV": 2.84, "least_direct_gap_eV": 2.86, "magnetic_order": "none"}, "structure": {"cell": {"a": 7.961, "b": 8.396, "c": 5.962}, "sites": [["Bi", "4g", 0.1714, 0.3285, 0], ["Ga", "4e", 0, 0, 0.2576], ["Ga", "4h", 0.1484, 0.6645, 0.5], ["O", "2d", 0, 0.5, 0.5], ["O", "4g", 0.1503, 0.0667, 0], ["O", "4h", 0.1313, 0.0937, 0.5], ["O", "8i", 0.1285, 0.7918, 0.2412]], "relaxed_in": "rev-vdW-DF2", "starting_structure": "a measured one from the Crystallography Open Database", "before_relaxation": {"space_group": "Pbam", "cell": {"a": 7.93, "b": 8.305, "c": 5.898}, "sites": [["Bi", "4g", 0.1744, 0.3284, 0], ["Ga", "4e", 0, 0, 0.2588], ["Ga", "4h", 0.1482, 0.6622, 0.5], ["O", "2d", 0, 0.5, 0.5], ["O", "4g", 0.1471, 0.0722, 0], ["O", "4h", 0.1341, 0.0935, 0.5], ["O", "8i", 0.1305, 0.7922, 0.2432]]}}, "measured": ["Measured at 300 K: a = 7.930 Å, b = 8.305 Å and c = 5.898 Å (Liu et al., Inorganic Chemistry, 2015; COD 4342602). The relaxed volume is 2.6% larger. In the measured cell, the relaxed fractional coordinates put every atom within 0.06 Å of its measured place."], "notes_on_the_results": {"notes": ["Relaxed Bi₂Ga₄O₉: space group Pbam, 30 atoms in the primitive cell, 13.28 Å³ per atom, 7.01 g/cm³", "Neighbours: Bi has 6 O (4 at 2.17 to 2.45 and 2 at 2.96 Å). Ga1 has 6 O (2 at 1.95 and 4 at 2.03 Å) [GaO₆ octahedron, angles 81 to 98°]. Ga2 has 4 O (1 at 1.82, 1 at 1.85 and 2 at 1.88 Å) [GaO₄ tetrahedron, angles 105 to 112°]. O1 has 2 Ga at 1.82 Å (180° apart). O2 has 2 Ga at 2.03 Å and 2 Bi at 2.20 and 2.45 Å. O3 has 3 Ga (1 at 1.85 and 2 at 1.95 Å). O4 has 2 Ga at 1.88 and 2.03 Å and 2 Bi at 2.17 and 2.96 Å. The shortest Ga–Ga distance is 2.89 Å, Bi–Ga 3.36 Å and Bi–Bi 3.97 Å.", "Formation energy: −1.757 eV per atom, from rhombohedral Bi (space group R-3m), α-Ga (space group Cmce) and O₂ molecules.", "Magnetism: no moments survive from a start with parallel spins.", "Band gap (rev-vdW-DF2): 2.84 eV, indirect, from a point near k = (0, 0.22, 0) to the zone-boundary point k = (0, 0, 0.5). The least direct gap is 2.86 eV, at the zone-boundary point k = (0, 0, 0.5). Spin–orbit coupling, which is left out, may narrow this gap. In our tests on 266 insulators with bismuth, pooled over methods from PBE and r²SCAN to hybrids and G₀W₀, it took 0.45 eV off the gap in the median, and up to 1.7. Here k is in the reciprocal axes of the conventional cell."]}, "run_times": {"this_calculation": ["VASP, rev-vdW-DF2 single point, 2 runs (30 atoms): 3.4 min (48 k-points) and 6.0 min (3×3×3 k-mesh, spin-polarised, light settings) on 32 vCPUs (AMD EPYC).", "The learned potential PET-OMat, finite-difference Hessian to precondition DFT's relaxation (30 atoms): 12 s on 4 vCPUs (AMD EPYC).", "VASP, rev-vdW-DF2 relaxation (30 atoms, 3×3×3 k-mesh, 4 steps): 12 min on 32 vCPUs (AMD EPYC).", "VASP, rev-vdW-DF2 single point with band energies (30 atoms, 24 k-points, bands at 88 k-points): 8.7 min on 32 vCPUs (Intel Xeon).", "Together these used 16 vCPU-hours."]}}